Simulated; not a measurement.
{"film": "MoSi2", "face": "tetragonal MoSi₂(112)", "precursor": "MoI4", "co_reactants": ["SiH3Cl"], "about": "A calculated cycle of thermal atomic layer deposition (ALD), in growth on one face of the film itself, so it says nothing of nucleation on another material. Its values are calculated, and use a measurement only where they say so. The precursor and the process may never have been tried, and volatility wasn't calculated. * marks an adsorbed species, (g) a gas and (s) a solid. Formulas show which atoms are joined, and no multiple bonds.", "caveat": "In rev-vdW-DF2's tests of this slab with Cl, CO and an adatom, a finer k-mesh than the energies' moved an energy of adsorption by up to 0.02 eV (1.8%), a wider cell (where the site was the same) by 0.03 eV (2.3%), and more held layers by 0.09 eV (7.4%), where the percentages are of those energies' mean size. Its outer atoms shift off their symmetric places, in patterns that lie within 0.02 eV a cell of one another. The film is taken to be this form of the crystal, though it may grow in another, or be amorphous.", "series": ["Thermal ALD on tetragonal MoSi₂(112) with SiH3Cl, in which the metal's precursor changes", "Thermal ALD on tetragonal MoSi₂(112) from MoI4, in which the co-reactant changes", "Thermal ALD from MoI4 and SiH3Cl, in which the film or its face changes"], "conditions": "MoI4 at 10 Pa for 2 s, then SiH3Cl at 100 Pa for 10 s, each followed by 5 s in vacuum.", "method": {"slab": "The slab was cut from the crystal at rev-vdW-DF2's lattice (a = 3.215, c = 7.867 Å), and is 8.3 Å thick, with its lowest 57% of atoms held and Si outermost. In rev-vdW-DF2 it had the lowest surface energy of 19 endings of 9 low-index faces that aren't polar, each in its smallest cell, at chemical potentials midway between those of the film's equilibria with its two neighbouring solids.", "dft": "Plane-wave PAW DFT in our DFT code. Each adsorbed fragment and each step was calculated alone on a slab about 11 to 14 Å wide. Learned potentials proposed poses and paths, and rev-vdW-DF2 gave the structures and the adsorbates' harmonic vibrations. r²SCAN+rVV10, optB88-vdW and RPBE are single points on those. optB88-vdW is close kin to rev-vdW-DF2, so their agreement shows little. RPBE has no dispersion, and can leave a molecule unbound on those structures, which acts as a false barrier to its landing, so its kinetics means little for bulky precursors.", "network": "The steps were listed by rule: the loss of each ligand, the scissions of small fragments, chosen transfers of H and of ligands, and the ways to volatile products. A step outside that list may be faster. A metal complex or silane that any of our cycles doses is taken only in the pose in which it lands, even where a step makes it on the face. Some have a form that is lower by 0.2 to about 2 eV, so such a step can be far too slow.", "rates": "Harmonic transition-state theory, on the adsorbates' own modes less a saddle's lowest, with those under 50 cm⁻¹ raised to that, and ideal gases with their full entropy. There's no tunnelling, and equivalent paths count once. Diffusion and a molecule's landing in its adsorbed state are assumed to have no barrier. An atom joins or leaves a solid, with no barrier, as a bare adatom. On a flat face a lone one usually lies well above the solid, so the last ligand may leave more easily at a real step or island. A metal atom can also do so with one of the face's O, as at a kink, and in a further run with one halogen. Either can give etching, which may or may not be real. Where DFT's layers of a compound film's own elements, or of Al or Zn, gather into islands, atoms also pass straight between those and the solids, which can speed etching as well as growth, though a step's values are a lone adatom's. Other atoms first have to leave theirs.", "simulation": "Our own mean-field rate equations, with 15 sites a nm² and nothing fitted to measurements, ran from the clean face for up to 100 cycles. Residues can go on building up for thousands, so even a growth that isn't marked as still changing may later fall, or stop. By-products never return, one with a metal, Si or B but no C or H leaves no faster than its vapour pressure in that functional allows (where it isn't also a reactant, and the calculated solids and 100 Pa of O2 can make it up; RPBE's is often many powers of ten above the others', and can give false etching), and the face keeps its structure. In a cycle, residues stay on top and block the face, and a solid that their chemical potentials favour is only noted. The precursor was also run by itself, on the steps that all its cycles on this face share, and once more with its metal's carbides, nitrides, oxides and phosphides free to grow and one atomic layer of the film within reach. Any carbon of its own can also become graphite, with no barrier, in a third such run, and in no other. In those three its own O, and its N except on a nitride, are crowded as its other fragments are. No other solid has a surface of its own, so the model can miss the growth of an oxide that ends a real window. The cycles ended sooner only where they repeated exactly, or were very slow to integrate. Any others are marked as still changing if their deposit varied by over 5% plus 0.005 atoms a nm² in the last 30, unless they swing. A swing's mean can depend on the time steps. The metal and each calculated compound of the film's two elements can grow, with no barrier to nucleation or to mixing, though a bare metal atom reaches a compound only through its pure solid, and one atomic layer of the earlier film can react in each cycle, or in the whole of a reactant's run by itself. Many windows rest on that depth. Si or B that nothing takes up stays adsorbed, so its dose limits itself by assumption. Bare foreign adatoms that are under 1e-20 a site name no solid, unless the face also holds islands of them, or bare carbon chains.", "crowding": "A fragment's binding weakens as in DFT's layers of it, or of one with the same two or more atoms other than H, and steeply beyond the densest, which a small cell can make too sharp for a large ligand. Any other, and NH3, is raised by the layer's spreading pressure times its van der Waals footprint, and if it's volatile by at most its binding. Any attraction in DFT's layers is left out, unless single atoms gather into islands. A gas with a calculated vapour pressure counts as volatile above 1e-4 Pa, a sharp switch that can itself start or stop the growth. Only this cycle's own layers lend their curves, so another cycle on this face may crowd the same fragment differently. A molecule that may lie on top of the layer takes almost no room, so one that evaporates slowly can pile up past a layer. A metal complex's saddle is raised as its reactants are, and any other by the mean of its two sides. There are no hydrogen bonds between unlike species, so NH3 and H2O are hindered too much. In 5678 of our rev-vdW-DF2 calculations of a fragment or a saddle in a layer of another, made after this rule was chosen, the mean rise was 0.52 eV, and 0.80 eV by this rule, whose mean error was 0.50 eV (77% of the rises' mean size). 40% of those layers were of O, CO, Cl or F, and 75% on pure metals. A full layer can jam, since a step's products need their whole size in it, which can give a false lack of growth. Growth can be very sensitive to those sizes: making one residue 7% smaller cut one cycle's a hundredfold, and giving fragments that differ only in H their own sizes, in place of one, moved some onsets by over 200 K, in several functionals alike. The model also assumes that H crowds only H, that bare metal atoms crowd only each other, that a co-reactant's own O, N, halogen, Si, B, Al or Zn species crowd only each other (but for O beside a halide or oxide precursor), and that all the rest crowd each other. In DFT's layers those groups do crowd each other. The assumption stands in for a real layer's defects and for reactions on top of it, so the groups' amounts can add up to more than a real face holds. One further run has a single group."}, "checks_against_measurements": ["This model missed our pass mark against published processes (70% of each outcome right, and temperatures within 50 K, better than guessing their median and 75% in order). So did an earlier version, whose cases guided its changes. It ran at its own doses, on flat faces, and is fitted to no case, but wasn't built blind to any. Growth counted, self-limited or not, at any temperature that the paper tried, unless one foreign solid stayed favoured. The figures are rev-vdW-DF2's. Its new cases are too few for a pass. Of 6 processes that grew the metal, it grew it in 3, but all of those are just old cases with one more dose. In 6 that grew an oxide or a nitride, it grew no metal, but nothing else either. For 7 precursors, its temperatures of decomposition were a mean 219 K from the published ones (42% of the absolute temperature; +162 K with its sign), or 120 K (23%; +40 K) if their carbon can become graphite, against 85 K for guessing their median. Many of the published ones are only upper bounds, and one is disputed. On the old cases, which are no test of the changes, it grew the metal in 19 of the 24 that did (RPBE in 4, and rev-vdW-DF2 in 2 if every adsorbate crowds every other), and wrongly in 3 of the 11 that didn't. It was off by 78 K (16%; +58 K) in 18 lowest reported temperatures of growth, against 47 K for guessing, and by 267 K (50%; +255 K) in 8 of decomposition, or 126 K (24%; +37 K) with graphite, against 86 K. Temperatures outside 50 to 650 °C count as those ends, and without graphite 9 of the 15 precursors didn't decompose below 650 °C. Most of the processes that grew the metal burn the ligands of Ru, Rh or Ir, and none confirms the model's growth from a chloride, or of a silicide or an aluminide.", "Against the tabulated enthalpies of 26 whole reactions of 12 precursors (halides, carbonyls and RuO₄), for each molecule of precursor, the mean absolute error was 1.57 eV (47% of the mean size) in rev-vdW-DF2, 1.59 (47%) in r²SCAN+rVV10, 1.94 (57%) in optB88-vdW and 1.76 (52%) in RPBE. Every one was too far uphill in every method, so the methods' spread doesn't show this error. VASP repeated three of them in all but RPBE, and was a further 0.05 to 0.36 eV uphill (2% to 13% of the error). In rev-vdW-DF2, 93 differences between them of over 0.3 eV (5.1 on average) were 15% off, and 95% had the right sign. So rev-vdW-DF2 missed our pass mark (0.5 eV and 15%). For 3 that burn two precursors' ligands, the mean absolute error was 5.53 eV (8.9% of the mean size) in rev-vdW-DF2, 4.46 (7.1%) in r²SCAN+rVV10, 5.67 (9.1%) in optB88-vdW and 4.88 (7.8%) in RPBE. So rev-vdW-DF2 missed our pass mark (the same).", "Against 15 barriers of small molecules on Ru, Rh, Ir and NiAl, derived from measurements (three are those of functionals that match molecular beams, one of them RPBE), the mean absolute error was 0.41 eV (46% of the mean size) in rev-vdW-DF2, 0.50 (55%) in r²SCAN+rVV10, 0.35 (39%) in optB88-vdW and 0.16 (18%) in RPBE. On average rev-vdW-DF2 put the 7 from the gas 0.56 eV (77%) too low, the 5 splittings on the surface 0.29 eV (31%) too low and the 3 recombinations 0.28 eV (22%) too high. In rev-vdW-DF2, 29 differences between them of over 0.2 eV (0.87 on average) were 58% off, and 86% had the right sign. So rev-vdW-DF2 missed our pass mark (0.2 eV and 25%, with differences under 50% off and 85% right in sign). RPBE met it. Trends between faces are barely tested. No measured case had a halogen, a precursor or a large ligand, or was on Mo or a silicide.", "Against 9 binding energies of H, O and small molecules on Ru, Rh and Ir, derived from measurements, the mean absolute error was 0.33 eV (29% of the mean size) in rev-vdW-DF2, 0.49 (43%) in r²SCAN+rVV10, 0.33 (29%) in optB88-vdW and 0.29 (25%) in RPBE. In rev-vdW-DF2, all of them were too strong. RPBE's error is mostly that of NH₃ and two alkanes, which it binds too weakly or not at all. In rev-vdW-DF2, 7 differences between them of over 0.2 eV (0.61 on average) were 25% off, and 100% had the right sign. So rev-vdW-DF2 missed our pass mark (0.2 eV and 25%, with differences under 50% off and 85% right in sign). Trends between faces are barely tested. No measured case had a halogen, a precursor or a large ligand, or was on Mo or a compound."], "this_network": {"fragments": 48, "steps": {"with a saddle": 61, "with no saddle on their lowest proposed path": 4, "with an estimated top": 2, "dropped, since a fragment of theirs falls apart by itself": 1}, "layers": 8}, "how_steps_are_given": "Each functional's list is the reaction energy and the barrier (electronic, in eV), and log10 of the rate constant per second at 200, 300 and 400 °C. All are for the bare face, and count from reactants that lie apart, so crowding changes them. A rate is the constant times each reactant's coverage, and a landing's is for one site at its dose's pressure. The bonds and the prefactor are rev-vdW-DF2's, and the prefactor goes with the electronic barrier at 300 °C. The lists of fastest steps rank only scissions, chosen transfers and desorption, and not additions or most other reverse steps, which may be faster.", "cycle": {"simulation": "rev-vdW-DF2's at 275 °C", "outcome": "self-limited growth, off the film's composition", "its last cycle's balance for each Mo atom, to two figures, without traces but with side reactions, which an endless supply of gas can make huge": "MoI4(g) + 1.7 SiH3Cl(g) → 0.18 Mo5Si3(s) + 0.03 Mo3Si(s) + 0.75 SiClI3(g) + 0.37 SiCl2(g) + 2.3 H2(g) + 0.23 HCl(g) + 0.44 HI(g) + 1.2 I(g)", "doubt": "For its gases to leave at 275 °C, the model's crowding has to weaken their binding: I's by at least 1.0 eV. On a real face they may stay, or react in another way.", "route": "One closed route along that cycle's net flows, for one unit of Mo5Si3. Others run beside it, so its net reaction needn't be the balance.", "net": {"reaction": "5 MoI4(g) + 38/3 SiH3Cl(g) → Mo5Si3(s) + 20/3 SiClI3(g) + 3 SiCl2(g) + 19 H2(g)", "electronic energy, and free energy at 200, 300 and 400 °C with each gas at 1 bar, in eV": {"rev-vdW-DF2": [-8.32, -13.87, -14.87, -15.89], "r²SCAN+rVV10": [-5.86, -11.4, -12.4, -13.43], "optB88-vdW": [-6.32, -11.87, -12.87, -13.89], "RPBE": [-5.03, -10.57, -11.57, -12.6]}, "agreement": "The functionals agree on the sign at 300 °C, where they differ by up to 3.30 eV, or 26% of its mean size.", "by_other_methods": {"about": "Enthalpy at 298 K, partly from measurement. The gases and the solid's free atoms are in each method, in Gaussians, with rev-vdW-DF2's vibrations. The atoms condense by their elements' measured enthalpies of sublimation (CRC Handbook, 2000), and a compound forms from its elements in rev-vdW-DF2. It has no spin–orbit coupling, whose lowering of a heavy atom would put deposition further downhill. No rate or simulation uses it. Against the tabulated enthalpies of 12 reductions of gaseous halides and oxides by H₂, the mean absolute error was 0.46 eV (20% of the mean size) in ωB97M-V, 0.55 (23%) in ωB97M(2) and 0.35 (15%) in CCSD(T). So ωB97M-V missed our pass mark (0.5 eV and 15%). On the 26 reactions by which the slabs' methods were checked, the mean absolute error was 0.72 eV (21% of the mean size) in ωB97M-V, 0.85 (25%) in ωB97M(2) and 0.32 (9.4%) in CCSD(T). On the 3 that burn ligands, the mean absolute error was 1.68 eV (2.7% of the mean size) in ωB97M-V, 1.68 (2.7%) in ωB97M(2) and 0.32 (2.1%) in CCSD(T) (on the 1 that gave a value). No scored case had Rh or Ir.", "enthalpy_at_25_°C_eV": {"CCSD(T)": -11.92, "ωB97M-V": -13.66, "ωB97M(2)": -10.36}}}, "doses": [{"dose": "MoI4", "sum": "25/4 Mo5Si3(s) + 5 MoI4(g) + 20/3 Cl* → 145/12 Mo3Si(s) + 20/3 SiClI3(g)", "steps": [{"step": "MoI4(g) → MoI4*", "times": "5", "rev-vdW-DF2": [-3.43, 0.0, 3.5, 3.5, 3.4], "r²SCAN+rVV10": [-3.49, 0.0, 3.5, 3.5, 3.4], "optB88-vdW": [-3.39, 0.0, 3.5, 3.5, 3.4], "RPBE": [-1.66, 0.0, 3.5, 3.5, 3.4]}, {"step": "MoI4* → MoI3* + I*, with no saddle by assumption", "times": "5", "note": "Many starts of MoI4* fell apart as they relaxed on the learned potential PET-MAD, so the simulation lets it split and rejoin with no saddle, beside any path that has one. DFT didn't test that."}, {"step": "MoI3* → MoI2* + I*", "times": "5", "rev-vdW-DF2": [-0.24, 0.01, 12.0, 12.1, 12.1], "r²SCAN+rVV10": [-0.33, 0.0, 12.1, 12.1, 12.2], "optB88-vdW": [-0.26, 0.0, 12.1, 12.1, 12.1], "RPBE": [-0.44, 0.0, 12.5, 12.4, 12.4], "bonds_at_the_saddle": "Mo–I 3.39 Å", "log10_prefactor": 12.2}, {"step": "MoI2* → MoI* + I*", "times": "5", "rev-vdW-DF2": [0.14, 0.37, 8.5, 9.1, 9.6], "r²SCAN+rVV10": [0.21, 7.6, 8.4, 9.0], "optB88-vdW": [0.09, 0.35, 8.7, 9.3, 9.8], "RPBE": [-0.04, 0.32, 9.0, 9.6, 10.0], "bonds_at_the_saddle": "Mo–I 3.79 Å", "log10_prefactor": 12.4}, {"step": "MoI* → Mo* + I*", "times": "5", "rev-vdW-DF2": [0.73, 0.79, 4.0, 5.4, 6.5], "r²SCAN+rVV10": [0.76, 0.85, 3.3, 4.9, 6.0], "optB88-vdW": [0.73, 0.79, 3.9, 5.4, 6.4], "RPBE": [0.73, 0.82, 3.7, 5.2, 6.2], "bonds_at_the_saddle": "Mo–I 3.88 Å", "log10_prefactor": 12.4}, {"step": "Mo* → Mo(s)", "times": "5"}, {"step": "SiClI3* → SiClI3(g)", "times": "20/3", "rev-vdW-DF2": [-4.0, -0.5, 1.9], "r²SCAN+rVV10": [1.88, 1.88, -3.0, 0.3, 2.6], "optB88-vdW": [2.08, 2.08, -5.1, -1.4, 1.1], "RPBE": [0.68, 0.68, 9.7, 10.8, 11.6], "log10_prefactor": 16.9}, {"step": "SiClI2* + I* → SiClI3*", "times": "20/3", "note": "In DFT further bonds parted beyond its top.", "rev-vdW-DF2": [7.8, 8.8, 9.5], "r²SCAN+rVV10": [0.62, 0.79, 5.1, 6.5, 7.6], "optB88-vdW": [0.34, 0.46, 8.7, 9.5, 10.1], "RPBE": [0.41, 0.59, 7.3, 8.3, 9.1], "bonds_at_the_saddle": "Si–I 4.20 Å", "log10_prefactor": 13.5}, {"step": "SiI2* + Cl* → SiClI2*", "times": "20/3", "rev-vdW-DF2": [0.4, 0.6, 5.7, 6.8, 7.6], "r²SCAN+rVV10": [0.47, 0.7, 4.7, 5.9, 6.9], "optB88-vdW": [0.65, 5.2, 6.4, 7.2], "RPBE": [0.55, 0.8, 3.6, 5.1, 6.1], "bonds_at_the_saddle": "Cl–Si 2.28 Å", "log10_prefactor": 12.1}, {"step": "3/4 Mo5Si3(s) → 5/4 Mo3Si(s) + Si*", "times": "29/3"}, {"step": "5/3 Mo(s) + Si* → 1/3 Mo5Si3(s)", "times": "3"}, {"step": "Si* + I* → SiI*", "times": "20/3", "rev-vdW-DF2": [0.55, 0.62, 5.3, 6.4, 7.2], "r²SCAN+rVV10": [0.53, 0.64, 5.0, 6.2, 7.1], "optB88-vdW": [0.57, 0.58, 5.7, 6.8, 7.5], "RPBE": [0.57, 0.69, 4.6, 5.8, 6.7], "bonds_at_the_saddle": "Si–I 2.60 Å", "log10_prefactor": 11.9}, {"step": "SiI* + I* → SiI2*", "times": "20/3", "rev-vdW-DF2": [0.32, 0.36, 8.3, 9.0, 9.4], "r²SCAN+rVV10": [0.41, 0.47, 7.2, 8.0, 8.6], "optB88-vdW": [0.26, 0.31, 8.8, 9.4, 9.8], "RPBE": [0.48, 0.55, 6.3, 7.3, 8.0], "bonds_at_the_saddle": "Si–I 2.63 Å", "log10_prefactor": 12.2}]}, {"dose": "SiH3Cl", "sum": "145/12 Mo3Si(s) + 38/3 SiH3Cl(g) → 29/4 Mo5Si3(s) + 3 SiCl2(g) + 19 H2(g) + 20/3 Cl*", "steps": [{"step": "SiH3Cl(g) → SiH3Cl*", "times": "38/3", "rev-vdW-DF2": [-0.34, 0.0, 5.0, 5.0, 4.9], "r²SCAN+rVV10": [-0.35, 0.0, 5.0, 5.0, 4.9], "optB88-vdW": [-0.4, 0.0, 5.0, 5.0, 4.9], "RPBE": [0.14, 0.14, 1.0, 1.5, 1.9]}, {"step": "SiH3Cl* → SiH2Cl* + H*", "times": "38/3", "rev-vdW-DF2": [-1.08, 0.33, 8.6, 9.1, 9.4], "r²SCAN+rVV10": [-1.24, 0.36, 8.3, 8.8, 9.2], "optB88-vdW": [-1.08, 0.41, 7.7, 8.3, 8.8], "RPBE": [-1.09, 0.34, 8.5, 8.9, 9.3], "bonds_at_the_saddle": "Si–H 1.61 Å", "log10_prefactor": 12.0}, {"step": "SiH2Cl* → SiHCl* + H*", "times": "38/3", "note": "Its lowest proposed path had no saddle. Any further barrier is the height of a pose on that path over the lowest one.", "rev-vdW-DF2": [-0.34, 0.4, 7.8, 8.5, 9.0], "r²SCAN+rVV10": [-0.44, 0.35, 8.2, 8.9, 9.3], "optB88-vdW": [-0.26, 0.5, 6.6, 7.5, 8.2], "RPBE": [-0.21, 0.6, 5.6, 6.7, 7.5], "log10_prefactor": 12.0}, {"step": "SiHCl* → SiCl* + H*", "times": "38/3", "rev-vdW-DF2": [-0.14, 0.6, 6.9, 7.9, 8.7], "r²SCAN+rVV10": [-0.18, 0.69, 5.9, 7.1, 8.0], "optB88-vdW": [-0.06, 0.65, 6.3, 7.5, 8.3], "RPBE": [-0.19, 0.63, 6.5, 7.6, 8.4], "bonds_at_the_saddle": "Si–H 1.98 Å", "log10_prefactor": 13.2}, {"step": "SiCl* → Cl* + Si*", "times": "29/3", "rev-vdW-DF2": [-0.59, 0.3, 9.5, 10.1, 10.4], "r²SCAN+rVV10": [-0.56, 0.52, 7.2, 8.1, 8.8], "optB88-vdW": [-0.61, 0.23, 10.3, 10.7, 11.0], "RPBE": [-0.62, 0.35, 9.0, 9.6, 10.1], "bonds_at_the_saddle": "Si–Cl 2.22 Å", "log10_prefactor": 12.7}, {"step": "SiCl* + Cl* → SiCl2*", "times": "3", "rev-vdW-DF2": [0.26, 0.56, 6.3, 7.3, 8.1], "r²SCAN+rVV10": [0.31, 0.68, 5.0, 6.3, 7.1], "optB88-vdW": [0.18, 0.5, 6.9, 7.8, 8.5], "RPBE": [0.37, 0.69, 4.9, 6.2, 7.1], "bonds_at_the_saddle": "Cl–Si 2.32 Å", "log10_prefactor": 12.2}, {"step": "SiCl2* → SiCl2(g)", "times": "3", "rev-vdW-DF2": [2.14, 2.14, -4.7, -1.0, 1.7], "r²SCAN+rVV10": [2.51, 2.51, -8.7, -4.2, -1.1], "optB88-vdW": [2.11, 2.11, -4.4, -0.7, 1.8], "RPBE": [1.42, 1.42, 3.0, 5.4, 7.0], "log10_prefactor": 17.9}, {"step": "5/4 Mo3Si(s) + Si* → 3/4 Mo5Si3(s)", "times": "29/3"}, {"step": "2 H* → H2*", "times": "19", "rev-vdW-DF2": [0.98, 1.68, -3.9, -0.9, 1.2], "r²SCAN+rVV10": [1.19, 1.86, -5.8, -2.5, -0.1], "optB88-vdW": [1.0, 1.76, -4.7, -1.6, 0.6], "RPBE": [0.97, 1.75, -4.6, -1.5, 0.7], "bonds_at_the_saddle": "H–H 0.95 Å", "log10_prefactor": 13.8}, {"step": "H2* → H2(g)", "times": "19", "rev-vdW-DF2": [0.06, 0.06, 11.5, 11.4, 11.4], "r²SCAN+rVV10": [0.06, 0.06, 11.5, 11.5, 11.4], "optB88-vdW": [0.08, 0.08, 11.3, 11.3, 11.2], "RPBE": [-0.02, 0.0, 12.3, 12.1, 12.0], "log10_prefactor": 12.0}]}]}, "competing_reactions": {"fastest_steps_of_each_reactant_and_ligand": {"MoI4*": [{"step": "MoI4* → MoI3* + I*", "note": "Its lowest proposed path had no saddle. Any further barrier is the height of a pose on that path over the lowest one. In DFT further bonds parted beyond its top.", "rev-vdW-DF2": [-1.92, 0.0, 12.3, 12.3, 12.3], "r²SCAN+rVV10": [-1.95, 0.17, 10.4, 10.7, 10.9], "optB88-vdW": [-1.79, 0.0, 12.1, 12.1, 12.1], "RPBE": [-2.13, 0.06, 11.5, 11.6, 11.7], "log10_prefactor": 12.3}, {"step": "MoI4* + SiH3* → MoI3* + SiH3I*", "note": "Its lowest proposed path had no saddle. Any further barrier is the height of a pose on that path over the lowest one. In DFT further bonds parted beyond its top.", "rev-vdW-DF2": [-0.69, 8.1, 8.6, 8.9], "r²SCAN+rVV10": [-0.61, 0.42, 6.6, 7.3, 7.8], "optB88-vdW": [-0.55, 6.3, 7.1, 7.6], "RPBE": [-0.83, 0.61, 4.6, 5.7, 6.4], "log10_prefactor": 11.0}, {"step": "MoI4* + Si* → MoI3* + SiI*", "rev-vdW-DF2": [-1.37, 0.9, 2.7, 4.4, 5.6], "r²SCAN+rVV10": [-1.42, 1.22, -0.7, 1.6, 3.2], "optB88-vdW": [-1.22, 0.9, 2.7, 4.4, 5.6], "RPBE": [-1.55, 0.94, 2.3, 4.1, 5.3], "bonds_at_the_saddle": "Mo–I 5.22 Å, I–Si 2.71 Å", "log10_prefactor": 12.3}, {"step": "MoI4* → MoI4(g)", "rev-vdW-DF2": [3.43, 3.43, -17.4, -11.3, -6.9], "r²SCAN+rVV10": [3.49, 3.49, -18.0, -11.7, -7.3], "optB88-vdW": [3.39, 3.39, -17.0, -10.9, -6.6], "RPBE": [1.66, 1.66, 1.4, 4.3, 6.3], "log10_prefactor": 18.9}], "SiH3Cl*": [{"step": "SiH3Cl* → SiH3Cl(g)", "rev-vdW-DF2": [0.34, 0.34, 11.9, 12.3, 12.6], "r²SCAN+rVV10": [0.35, 0.35, 11.8, 12.2, 12.5], "optB88-vdW": [0.4, 0.4, 11.3, 11.8, 12.1], "RPBE": [-0.14, 0.0, 13.0, 13.1, 13.1], "log10_prefactor": 15.3}, {"step": "SiH3Cl* → SiH2Cl* + H*", "values": "as above"}, {"step": "SiH3Cl* → SiH3* + Cl*", "rev-vdW-DF2": [-1.19, 0.34, 7.9, 8.5, 8.9], "r²SCAN+rVV10": [-1.32, 0.41, 7.2, 7.9, 8.4], "optB88-vdW": [-1.19, 0.41, 7.2, 7.9, 8.4], "RPBE": [-1.22, 0.52, 6.0, 6.9, 7.6], "bonds_at_the_saddle": "Si–Cl 2.28 Å", "log10_prefactor": 11.5}]}, "the_precursor_alone": {"about": "One dose and purge of the precursor on the clean face at 400 °C, in rev-vdW-DF2's simulation.", "gases_given_off_less_taken_up_per_nm2": {"I(g)": 46, "MoI4(g)": -23, "SiI4(g)": 10, "I2(g)": 0.096}, "left_on_each_nm2": {"MoI2*": 2.5, "MoI*": 0.46, "MoI3*": 0.23}, "one_of_its_routes": "MoI4(g) → Mo(s) + 4 I(g)", "steps": [{"step": "MoI4(g) → MoI4*", "values": "as above"}, {"step": "MoI4* → MoI3* + I*, with no saddle by assumption", "values": "as above"}, {"step": "MoI3* → MoI2* + I*", "values": "as above"}, {"step": "MoI2* → MoI* + I*", "values": "as above"}, {"step": "MoI* → Mo* + I*", "values": "as above"}, {"step": "I* → I(g)", "times": "4", "rev-vdW-DF2": [2.72, 2.72, -14.5, -9.6, -6.1], "r²SCAN+rVV10": [2.79, 2.79, -15.4, -10.2, -6.7], "optB88-vdW": [2.73, 2.73, -14.7, -9.7, -6.2], "RPBE": [2.32, 2.32, -10.3, -6.1, -3.2], "log10_prefactor": 14.3}, {"step": "Mo* → Mo(s)", "values": "as above"}]}, "by_thermodynamics": {"about": "Each reactant's most favourable overall reaction by itself or with the film, whatever its rate, among the calculated solids and this network's gases, by rev-vdW-DF2's free energy at 300 °C.", "MoI4": {"reaction": "8/7 MoSi2(s) + MoI4(g) → 3/7 Mo5Si3(s) + SiI4(g)", "electronic energy, and free energy at 200, 300 and 400 °C with each gas at 1 bar, in eV": {"rev-vdW-DF2": [-1.22, -1.12, -1.11, -1.08], "r²SCAN+rVV10": [-0.94, -0.85, -0.83, -0.81], "optB88-vdW": [-1.18, -1.09, -1.07, -1.05], "RPBE": [-0.91, -0.82, -0.8, -0.78]}, "agreement": "The functionals agree on the sign at 300 °C, where they differ by up to 0.31 eV, or 33% of its mean size."}, "SiH3Cl": {"reaction": "SiH3Cl(g) → 3/4 Si(s) + 1/4 SiCl4(g) + 3/2 H2(g)", "electronic energy, and free energy at 200, 300 and 400 °C with each gas at 1 bar, in eV": {"rev-vdW-DF2": [-0.21, -0.53, -0.59, -0.65], "r²SCAN+rVV10": [-0.18, -0.5, -0.56, -0.62], "optB88-vdW": [-0.17, -0.5, -0.56, -0.62], "RPBE": [-0.01, -0.33, -0.39]}}}, "decomposition_in_the_gas": {"method": "Single points in Gaussian bases in our DFT code, on PBE0-D3(BJ) structures, for the single steps that a search with the learned potential OrbMol-v2 found likeliest. Saddles have transition-state theory's rates, and bonds that break without one a ceiling, from rejoining at every collision. The rates are for 10 Pa of the vapour in 100 Pa of N2, and are forward ones alone, so less is lost where the products rejoin. Surfaces, chains and routes of several steps aren't counted, and can be far faster. Against 5 measured rates of silanes' and aluminium alkyls' eliminations at high pressure, the rates were off by a mean factor of 18.1 in ωB97M-V, 19.8 in PBE0-D3(BJ) and 86.0 in r²SCAN-D4. As free-energy barriers, in ωB97M-V, 8 differences between them of over 0.2 eV (0.68 on average) were 29% off, and 100% had the right sign. So ωB97M-V missed our pass mark (tenfold, with differences under 50% off and 85% right in sign). No transition metal's rate was checked, nor the slowing at low pressure. These rates aren't in the simulation.", "MoI4": {"fastest_at_400_°C": "MoI4 → MoI3 + I", "doubts": ["Some of these results are doubtful; see the notes after them."], "log10 of a ceiling on the calculated channels' forward rate per second at 200, 300 and 400 °C": {"ωB97M-V": [-5.8, -2.7, -0.6], "PBE0-D3(BJ)": [-8.7, -5.0, -2.5], "r²SCAN-D4": [-10.2, -6.2, -3.5], "ωB97M(2)": [-9.8, -5.8, -3.2], "CCSD(T)": [-8.4, -4.8, -2.3]}, "notes_on_the_results": {"doubts": ["ωB97M-V's energy of MoI4 → MoI3 + I is 27 kJ/mol below CCSD(T)'s 251 (both electronic), so the main value is unsure."]}}, "SiH3Cl": {"fastest_at_400_°C": "SiH3Cl → SiHCl + H2", "log10 of the calculated channels' forward rate per second at 200, 300 and 400 °C": {"ωB97M-V": [-16.1, -11.2, -7.7], "PBE0-D3(BJ)": [-14.9, -10.2, -6.9], "r²SCAN-D4": [-14.4, -9.8, -6.6], "ωB97M(2)": [-17.2, -12.1, -8.5], "CCSD(T)": [-16.5, -11.5, -8.0]}}}}, "simulated_growth": {"about": "Simulated every 25 °C. Growth is the metal's atoms a nm² in the last cycle, and counts from 0.15. It's unlimited, as in chemical vapour deposition, if it's over 30 or if a dose of the precursor by itself still deposits over a quarter as much after 200 to 1,900 s of it, on the shared steps, which lack any traps or routes that this cycle's add. That deposit may then still be changing, by tenfold or more. What one reactant deposits otherwise is named at about that share, and etching is a net loss of the metal. Such rates assume an endless supply of gas. Self-limited growth needn't be saturated, since the cycle may clear the residues that stop a reactant by itself. A window is where growth is self-limited, the metal's share of the deposit is within 9 at.% of the film's, the precursor doesn't go on depositing with its residues, and no foreign solid is named. One is named only if it's favoured at the end of every dose (in unlimited growth, of the precursor's), among the elements and the incomplete set of compounds, nearly all binary, that were calculated. The face also has to hold over one atom a nm² of each of its foreign elements, even if only in whole ligands, so a solid may be favoured within a window too. Of several, the one that gains most for each of its atoms is named, though another may be more stable. Where the cycles swing, and no solid passes that test in all of them, one that passes it in over half of them is named. All four functionals put every checked deposition from a halide, a carbonyl or RuO4 too far uphill, by about half of its enthalpy's mean size, so a lack of growth, or etching, may be false even where they agree.", "doubt": "Any metal from the precursor by itself grows at this compound face's rates, though it would soon cover the face, so such growth may be false. MoI3 leaves as fast as its vapour pressure in the model allows at 425 °C in r²SCAN+rVV10. That rate is an upper bound, and the pressure can be several powers of ten off, so any etching, onset or end of growth there is unsure. In rev-vdW-DF2 MoI4's dose is over 10,000 times its vapour pressure at 50 to 75 °C, so it would probably just condense there. The model doesn't let it, so any growth there may be false. At 375 to 400 °C in optB88-vdW the cycles don't settle, but swing, and their mean is given. Such swings need the model's uniform layer, and may not be real. In rev-vdW-DF2 at 325 to 400 °C a dose converts or removes nearly all of the main solid in the one layer within reach, so with a deeper reach it might go on.", "rev-vdW-DF2": {"outcomes": {"50 to 225 °C": "no growth of MoSi2", "250 to 300 °C": "self-limited growth, off the film's composition", "325 to 400 °C": "unlimited growth, off the film's composition, with solid MoI2 favoured; a dose converts or removes nearly all of the main solid within reach, so the amounts may depend on that assumed depth", "425 to 525 °C": "unlimited growth, off the film's composition, with solid MoI2 favoured", "550 to 650 °C": "unlimited growth, off the film's composition"}, "°C": [100, 150, 200, 250, 300, 350, 400], "Mo in a cycle": [0, 0.041, 0.051, 0.2, 1.1, 4.3, 14], "Si in a cycle": [0, 0, 0.0061, 0.12, 0.55, 2.5], "Mo from the precursor alone": [0.0055, 0, 0, 0.016, 0.22, 1.9, 12], "still_changing_in_the_last_cycle": "100 to 200 °C", "where_the_layer_swings_from_cycle_to_cycle_so_that_the_last_ones'_mean_is_given": "400 to 425 °C", "at_225_°C_where_the_cycles_give_no_growth": {"left_on_each_nm2": {"H*": 2.4, "MoCl3*": 2.2, "MoI3*": 1.6, "MoI2*": 1.1}, "most_limiting_step": "SiH3Cl* → SiH2Cl* + H*, in the dose and purge of SiH3Cl. Its barrier on the bare face is 0.33 eV. Made ten times faster both ways, it raises the growth a few cycles later from 0.07 to 0.22, the most of 20 tried that pile up no residue. Over the last 20 of 200 more cycles the mean growth is 0.36 with that haste, and 0.068 without."}}, "r²SCAN+rVV10": {"°C": [100, 150, 200, 250, 300, 350, 400], "Mo in a cycle": [0.014, 0.0052, 0.013, 0.14, 0.81, 3.5], "Si in a cycle": [-0.01, 0, 0, 0.0063, 0.056, 0.29, 0.65], "Mo from the precursor alone": [0.0076, 0, 0, 0, 0.053, 0.51, 3.5], "still_changing_in_the_last_cycle": "125 and 200 °C", "earlier_cycles_that_did_grow_where_the_last_doesn't,_if_ten_or_more": {"150 °C": 10, "300 °C": 13}, "at_300_°C_where_the_cycles_give_no_growth": {"left_on_each_nm2": {"MoI2*": 2.6, "MoCl2*": 2.4, "H*": 1.7, "MoCl3*": 0.85}, "most_limiting_step": "I* → I(g), in the dose and purge of MoI4. Its barrier on the bare face is 2.79 eV. Made ten times faster both ways, it raises the growth a few cycles later from 0.14 to 0.53, the most of 11 tried that pile up no residue. Over the last 20 of 200 more cycles the mean growth is 0.53 with that haste, and 0.14 without."}}, "optB88-vdW": {"°C": [100, 150, 200, 250, 300, 350, 400], "Mo in a cycle": [0.013, 0, 0.018, 0.077, 0.59, 8.0], "Si in a cycle": [-0.0057, 0, 0.0053, 0.027], "Mo from the precursor alone": [0.0094, 0, 0.0091, 0.0077, 0.11, 1.0, 6.5], "still_changing_in_the_last_cycle": "50 to 75 and 200 to 225 °C", "earlier_cycles_that_did_grow_where_the_last_doesn't,_if_ten_or_more": {"100 °C": 11, "250 °C": 13}, "where_the_layer_swings_from_cycle_to_cycle_so_that_the_last_ones'_mean_is_given": "350 to 425 °C", "at_250_°C_where_the_cycles_give_no_growth": {"left_on_each_nm2": {"H*": 2.4, "MoCl3*": 1.8, "MoI2*": 1.4, "MoI3*": 1.4}, "most_limiting_step": "SiH3Cl* → SiH2Cl* + H*, in the dose and purge of SiH3Cl. Its barrier on the bare face is 0.41 eV. Made ten times faster both ways, it raises the growth a few cycles later from 0.077 to 0.22, the most of 20 tried that pile up no residue. Over the last 20 of 200 more cycles the mean growth is 0.28 with that haste, and 0.077 without."}}, "RPBE": {"outcomes": {"50 to 275 °C": "no growth of MoSi2", "300 to 650 °C": "unlimited growth, off the film's composition"}, "°C": [100, 150, 200, 250, 300, 350, 400], "Mo in a cycle": [0, 0.011, 0.0075, 0.057, 0.33, 0.9, 2.5], "Si in a cycle": [0, -0.01, 0, 0.019, 0, 0, 0.015], "Mo from the precursor alone": [0, 0.013, 0, 0.055, 0.33, 0.9, 2.5], "still_changing_in_the_last_cycle": "275 °C", "earlier_cycles_that_did_grow_where_the_last_doesn't,_if_ten_or_more": {"100 °C": 21, "275 °C": 32}, "at_275_°C_where_the_cycles_give_no_growth": {"left_on_each_nm2": {"MoI*": 5.0, "MoCl*": 5.0, "H*": 1.3, "MoI2*": 0.19}, "most_limiting_step": "I* → I(g), in the dose and purge of MoI4. Its barrier on the bare face is 2.32 eV. Made ten times faster both ways, it raises the growth a few cycles later from 0.13 to 0.41, the most of 10 tried that pile up no residue. Over the last 20 of 200 more cycles the mean growth is 0.43 with that haste, and 0.16 without."}}, "rev-vdW-DF2, if every adsorbate crowds every other": {"50 to 150 °C": "no growth of MoSi2, with solid MoI2 favoured", "175 to 275 °C": "no growth of MoSi2", "300 to 525 °C": "unlimited growth, off the film's composition, with solid MoI2 favoured", "550 to 650 °C": "unlimited growth, off the film's composition"}, "rev-vdW-DF2, if a metal atom can join or leave the film with one halogen, as at a kink": {"50 to 100 °C": "no growth of MoSi2, with solid MoI2 favoured", "125 to 225 °C": "no growth of MoSi2", "250 to 300 °C": "self-limited growth, off the film's composition", "325 to 400 °C": "unlimited growth, off the film's composition, with solid MoI2 favoured; a dose converts or removes nearly all of the main solid within reach, so the amounts may depend on that assumed depth", "425 to 525 °C": "unlimited growth, off the film's composition, with solid MoI2 favoured", "550 to 650 °C": "unlimited growth, off the film's composition"}}, "one_simulated_cycle": {"about": "Cycle 76 of rev-vdW-DF2's simulation at 275 °C, on each nm². Only the largest amounts are given.", "doses": [{"dose": "MoI4", "gases_given_off_less_taken_up": {"I(g)": 0.56, "MoI4(g)": -0.46, "HI(g)": 0.16, "H2(g)": 0.099, "HCl(g)": 0.017, "SiI4(g)": 0.0086}, "left_after_its_purge": {"MoI3*": 1.6, "MoCl3*": 1.5, "H*": 1.3, "MoCl2*": 1.2, "MoI2*": 1.1, "Cl*": 0.66}, "change_in_solids": {"Mo3Si(s)": 0.81, "Mo5Si3(s)": -0.37}}, {"dose": "SiH3Cl", "gases_given_off_less_taken_up": {"H2(g)": 0.93, "SiH3Cl(g)": -0.79, "SiCl2(g)": 0.17, "HCl(g)": 0.089, "SiClI3(g)": 0.065, "HI(g)": 0.042}, "left_after_its_purge": {"MoCl3*": 1.8, "MoI2*": 1.8, "H*": 1.7, "MoI3*": 1.1, "MoCl2*": 0.96, "Cl*": 0.57}, "change_in_solids": {"Mo3Si(s)": -0.8}}]}, "simulated_window_up_to_400_°C": {"rev-vdW-DF2": "none", "r²SCAN+rVV10": "none", "optB88-vdW": "none", "RPBE": "none", "agreement": "No functional has one.", "rev-vdW-DF2, if every adsorbate crowds every other": "none", "rev-vdW-DF2, if a metal atom can join or leave the film with one halogen, as at a kink": "none", "self-limited growth, without the window's other conditions": {"rev-vdW-DF2": "250 to 300 °C", "r²SCAN+rVV10": "none", "optB88-vdW": "275 to 300 °C", "RPBE": "none"}}}